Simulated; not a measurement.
{"formula": "Ba4GdCo3O12", "space_group": "Cm", "property": "magnetic ordering temperature, exchange couplings and magnons", "method": {"name": "r²SCAN+U (U = 2.3 eV on Co) fit to collinear orders' energies, with a classical Monte Carlo", "program": "The DFT code and UppASD 6.0.2", "known_error": "On oxides and fluorides with a U it was mostly too low, and came within a quarter of the measured ordering temperature for 7 of 9 in our first test but only 1 of 11 in a second, where it gave 0.1 to 2 times the measured one, and it was far too high for a ferromagnetic iodide."}, "notes": ["These values belong to the calculated collinear order, which may well not be the real one, and another order would have others.", "The couplings are from the energies of collinear orders, with the relaxed crystal held. 23 runs were made, in cells of up to 40 atoms. The k-meshes have 32 to 64 points.", "The model leaves out anisotropy, which can hold a collinear order against a small gain.", "The Curie–Weiss temperature is much rougher than an ordering temperature, and can have the wrong sign where couplings compete.", "A coupling's neighbours are the number of such pairs that an atom of its first site has, on average.", "With a U the couplings and magnons may still be too strong. Classical spins order too low, which can hide that in the temperature.", "An element's sites are numbered as they come in the structure.", "The remaining notes are on the crystal's structure and ground state.", "In our tests on oxides, the gap in r²SCAN with a U missed measured ones by 0.5 eV on average, and was about as often too wide as too narrow.", "r²SCAN+U can choose the wrong magnetic order, or give one to a crystal that really has none.", "With a U, an order of the d orbitals can distort a crystal far more than it really does."], "caution": "Some of these results are doubtful; see the notes after them.", "structure": {"cell": {"a": 9.995, "b": 5.773, "c": 10.057, "beta": 109.35}, "sites": [["Ba", "2a", 0, 0, 0], ["Ba", "2a", 0.1491, 0, 0.4536], ["Ba", "2a", 0.4105, 0, 0.2325], ["Ba", "2a", 0.5666, 0, 0.7053], ["Gd", "2a", 0.2811, 0, 0.8492], ["Co", "2a", 0.6956, 0, 0.0852], ["Co", "2a", 0.7801, 0, 0.3443], ["Co", "2a", 0.8647, 0, 0.6063], ["O", "2a", 0.0524, 0, 0.7099], ["O", "2a", 0.5058, 0, 0.9818], ["O", "2a", 0.677, 0, 0.4741], ["O", "2a", 0.8859, 0, 0.2194], ["O", "4b", 0.1681, 0.2827, 0.2217], ["O", "4b", 0.2371, 0.2701, 0.9796], ["O", "4b", 0.3252, 0.2663, 0.7038], ["O", "4b", 0.3935, 0.2859, 0.4708]], "relaxed_in": "r²SCAN+U (U = 2.3 eV on Co)", "starting_structure": "a guess, made by putting other elements into another crystal's structure, and relaxing or resizing it with learned potentials"}, "values": {"curie_temperature_K": null, "mean_field_temperature_K": null, "curie_weiss_temperature_K": -21, "model_keeps_the_order": false, "magnon_bandwidth_meV": null, "mean_spins_with_what_they_induce_μB": {"Gd": 7.0, "Co2": 1.0, "Co1": 1.0, "Co3": 2.0}, "chief_couplings": [{"pair": "Co2–Co1", "distance_Å": 2.46, "neighbours": 1, "spins": "parallel", "J_meV": 9.2}, {"pair": "Co2–Co3", "distance_Å": 2.49, "neighbours": 1, "spins": "opposed", "J_meV": -2.5}, {"pair": "Gd–Co1", "distance_Å": 4.0, "neighbours": 2, "spins": "parallel", "J_meV": -0.3}, {"pair": "Gd–Co1", "distance_Å": 4.03, "neighbours": 1, "spins": "parallel", "J_meV": -0.44}, {"pair": "Gd–Co3", "distance_Å": 4.04, "neighbours": 2, "spins": "opposed", "J_meV": -5.0}, {"pair": "Gd–Co3", "distance_Å": 4.07, "neighbours": 1, "spins": "opposed", "J_meV": -0.8}, {"pair": "Co1–Co3", "distance_Å": 4.95, "neighbours": 1, "spins": "opposed", "J_meV": -0.7}, {"pair": "Co1–Co3", "distance_Å": 5.61, "neighbours": 1, "spins": "opposed", "J_meV": 0.5}, {"pair": "Co1–Co3", "distance_Å": 5.65, "neighbours": 2, "spins": "opposed", "J_meV": -0.24}, {"pair": "Gd–Co2", "distance_Å": 5.76, "neighbours": 1, "spins": "parallel", "J_meV": -0.39}, {"pair": "Gd–Co2", "distance_Å": 5.76, "neighbours": 2, "spins": "parallel", "J_meV": 0.14}, {"pair": "Co3–Co3", "distance_Å": 5.77, "neighbours": 4, "spins": "parallel", "J_meV": 0.46}]}, "ground_state": {"method": "r²SCAN+U", "program": "dft", "energy_above_hull_meV_per_atom": 21, "magnetic_order": "ferrimagnetic", "kind_of_order_is_decided_in_this_method": false}, "notes_on_the_results": {"notes": ["They are fitted to E = −Σ J e·e over pairs of unit vectors, so a positive J favours parallel spins. There are 16 couplings, out to 5.8 Å, which take in those of longer bonds. Of the couplings, 4 are too small to tell from none, and taken as none. The fit has no separate term for 3 bonds within that reach, the shortest at 5.77 Å, so their couplings are either missing or taken in by others. The fit misses the energies by 0.13 meV per spin, where those energies span 11 meV per spin. With only 7 of the couplings it misses by 0.26, so the others may be standing in for something else, and the results are rough.", "All of one atom's couplings add up to: Gd +9.61, Co2 +11.7, Co1 +8.82, Co3 +15.7 meV. In such a sum each counts as positive where it favours this order. In the model, parallel spins lie 7.0 meV per spin above this order, with the structure held.", "Cooled in UppASD, the model ends in another collinear order, 0.61 meV per spin below this order. That gain is 9.6% of the cooled state's energy. In that state the Gd–Co1 pairs at 4.00 Å that are parallel in this order have a mean cosine of −1.00, and the Gd–Co2 pairs at 5.76 Å that are parallel in this order have a mean cosine of −1.00.", "In a classical Monte Carlo (UppASD) the cooled state orders at 23 K, against 51 K in mean field. Since that state isn't the collinear order that was calculated, neither of its temperatures is given as a value. In a ferrimagnet the Curie–Weiss temperature describes only the susceptibility far above the transition, and says little about the transition itself.", "With the same couplings, quantum spins that all had one S would have mean-field and Curie–Weiss temperatures (S + 1)/S times as large as these classical ones. But the model's moments differ in size, and if the real spins do too, no such factor holds.", "The remaining notes are on the crystal's structure and ground state.", "The crystal's structure is within 0.1 Å of space group R3m.", "The crystal's relaxation began in space group R-3m with 20 atoms in the primitive cell, and didn't keep that symmetry.", "The magnetic order is undecided, since the order that was lowest in rougher runs has no final run on this structure.", "The pattern of the opposed spins is in doubt, since the order that was lowest in rougher runs seems to lack a change of structure by which the ground state gained.", "Against the structure on which the magnetic orders were first compared, the lowest one's relaxation shifts atoms by up to 0.08 Å."]}, "run_times": {"this_property": ["r²SCAN+U single point, 23 runs (spin-polarised): from 20 s (20 atoms, 64 k-points) to 2.2 min (40 atoms, 36 k-points) on 16 vCPUs, summing to 20 min.", "UppASD, classical Heisenberg Monte Carlo temperature scan with the model's ground state (4 spins and 17 couplings per cell, supercells of some thousands of spins): 21 s on 16 vCPUs (Intel Xeon).", "Together these used 5.4 vCPU-hours."]}}